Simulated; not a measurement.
{"formula": "Au7Ga2", "space_group": "P-62m", "property": "optical response and colour of a metal", "method": {"name": "r²SCAN", "program": "dft", "known_error": "In our tests on 21 metals, its reflectance near 633 nm missed the measured one by 4 percentage points in the median, but by 19 to 28 in copper, TiN and AuAl₂, and in an earlier test by 38 in VN."}, "notes": ["The spectrum is that of independent particles, without local fields or spin–orbit coupling. The free electrons' damping isn't calculated, but taken as 0.1 eV. The transitions between bands are smeared by 0.1 eV, and their lifetimes, which would smooth peaks and dips, are left out.", "A reflectance is a flat surface's at normal incidence, and the colour is that of its mirror reflection in daylight. They and ε are means over polarisations. The film is free-standing and has that mean ε, and the sunlight is AM1.5G. The sphere is far smaller than the wavelength, and a value for a range is a mean over photon energy.", "r²SCAN puts the filled d bands of Au too high, so any transitions from them begin too low, in a true metal by some tenths of an eV.", "The lowest plasmon is taken as the first energy at which ε₁ rises through zero with an ε₂ under 2, or under 5 if that zero is sharp."], "values": {"unscreened_plasma_energy_of_free_electrons_eV": 5.17, "least_unscreened_plasma_energy_over_polarisations_eV": 4.46, "polarisation_of_plasmon_and_onset": "across c", "lowest_plasmon_eV": null, "interband_onset_eV": null, "reflectance_percent": {"450 nm": 63, "550 nm": 69, "633 nm": 72, "650 nm": 73}, "permittivity_at_633_nm": {"ε1": -15, "ε2": 18}, "interband_ε2": {"0.5 eV": 121, "0.75 eV": 51, "1 eV": 38, "1.25 eV": 33, "1.5 eV": 27, "2 eV": 17, "3 eV": 8.8, "5 eV": 4.9}, "plasmonic_quality_−ε1/ε2_at_633_nm": 0.85, "colour_CIELAB": {"L*": 86, "a*": 1, "b*": 5, "C*": 5}, "sunlight_absorbed_by_an_opaque_piece_percent": 26, "daylight_through_a_10_nm_film_percent": 25, "width_of_hyperbolic_range_eV": 0.0, "absorption_of_a_small_sphere_in_water_um2_per_um3": {"400 to 700 nm": 18, "700 to 1350 nm": 2.9}, "mean_interband_ε2_from_800_to_2500_nm": 47}, "structure": {"cell": {"a": 7.724, "c": 8.97}, "sites": [["Au", "1a", 0, 0, 0], ["Au", "2d", "1/3", "2/3", 0.5], ["Au", "3f", 0.3694, 0, 0], ["Au", "3g", 0.7278, 0, 0.5], ["Au", "6i", 0.3569, 0, 0.33], ["Au", "6i", 0.6828, 0, 0.168], ["Ga", "2e", 0, 0, 0.3045], ["Ga", "4h", "1/3", "2/3", 0.1904]], "relaxed_in": "r²SCAN", "starting_structure": "a measured one from the Crystallography Open Database"}, "ground_state": {"method": "r²SCAN", "program": "dft", "energy_above_hull_meV_per_atom": 27, "magnetic_order": "none"}, "notes_on_the_results": {"notes": ["The free electrons' plasma energy is 5.17 eV (5.5 across c and 4.5 along c). The plasmon is given for light polarised across c, where the crystal conducts best. That polarisation's ε₁ first rises through zero at 5.10 eV, but with an ε₂ of 4.9 that is too damped to count as a plasmon. With such a loss a zero counts only if its width is under a fifth of its energy, and this one's width is more than that energy. That polarisation has no plasmon up to 22 eV.", "For light polarised across c, the ε₂ of the transitions between bands is already over 1 at 0.3 eV, the lowest energy that is looked at, so no onset is given.", "At 633 nm, depending on the polarisation, it reflects 73% across c and 70% along c, a contrast of 3 points.", "The absorption of a small sphere of it in water has no strong, clear peak between 0.5 and 5 eV, but rises to 75 μm² per μm³ by 5 eV. The sphere's plasmon needs ε₁ near −3.5 and a small ε₂.", "From 6.59 eV to 7.31 eV, ε₁ is negative for one polarisation and positive for another, and that is the widest of several such stretches. But to count as hyperbolic it has to be larger in size than ε₂ in both, and no such range is 0.05 eV wide. Within that stretch it comes nearest at 6.91 eV, where ε is 0.26 + 5.1i across c and −0.26 + 5.0i along c."]}, "run_times": {"this_property": ["r²SCAN single point with independent-particle optics (27 atoms, 180 k-points, 378 bands, k·p interpolation between the k-points): 2.2 min on 16 vCPUs (AMD EPYC)."]}}